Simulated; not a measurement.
{"formula": "Ag3Cl5F", "space_group": "P-1", "property": "relaxed structure and formation energy", "method": {"name": "r²SCAN+rVV10", "program": "dft", "known_error": "On compounds with a large volume per atom in our tests, it missed measured formation enthalpies by 0.06 eV per atom and volumes by 1.7% on average. Its competing phases and elements may have used any of our builds. Put on one zero, their energies agreed within 0.13 meV per atom in nine of ten, but about one magnetic run in fifty ended in another state."}, "notes": ["DFT took every step of the relaxation. No distortion of lower symmetry was looked for, except any that an order of spins or orbitals brings, so the crystal may be unstable against one.", "The hull is built from a list of measured and predicted phases of these elements, in the same method. Most of those were relaxed by a learned potential and then loosely by DFT, which in a few left the potential's cell as it was.", "In our tests the cohesive energies of 22 transition metals missed by 0.4 eV per atom on average, and a compound carries its elements' errors in proportion.", "A label such as Ag1 counts that element's sites, in the structure's order.", "The formation energy is relative to fcc Ag, Cl₂ molecules and F₂ molecules.", "Its gap is called direct or indirect in the zone of the magnetic cell, which is twice as large as the crystal's primitive cell and folds its bands.", "Without a U, the gap in r²SCAN+rVV10 of a compound with moments on an open d shell can be several times too narrow.", "r²SCAN+rVV10 can choose the wrong magnetic order, or give one to a crystal that really has none."], "caution": "Some of these results are doubtful; see the notes after them.", "structure": {"cell": {"a": 7.006, "b": 9.358, "c": 13.756, "alpha": 101.34, "beta": 91.56, "gamma": 109.22}, "sites": [["Ag", "2i", 0.0011, 0.2423, 0.2502], ["Ag", "2i", 0.0063, 0.2291, 0.7464], ["Ag", "2i", 0.3263, 0.9195, 0.5906], ["Ag", "2i", 0.3326, 0.9101, 0.0813], ["Ag", "2i", 0.3347, 0.4157, 0.089], ["Ag", "2i", 0.3371, 0.4129, 0.5817], ["Cl", "2i", 0.0276, 0.7371, 0.4243], ["Cl", "2i", 0.0355, 0.2249, 0.9228], ["Cl", "2i", 0.268, 0.6933, 0.6643], ["Cl", "2i", 0.2827, 0.1942, 0.1672], ["Cl", "2i", 0.2954, 0.4491, 0.4115], ["Cl", "2i", 0.2985, 0.9506, 0.9113], ["Cl", "2i", 0.3603, 0.8798, 0.2542], ["Cl", "2i", 0.3687, 0.3707, 0.7515], ["Cl", "2i", 0.3831, 0.6267, 0.0007], ["Cl", "2i", 0.3925, 0.1295, 0.4998], ["F", "2i", 0.0907, 0.9562, 0.6826], ["F", "2i", 0.0928, 0.4334, 0.1783]], "relaxed_in": "r²SCAN+rVV10", "before_relaxation": {"source": "a calculated one from the Alexandria database", "space_group": "C2/m", "cell": {"a": 12.028, "b": 9.747, "c": 10.229, "beta": 122.6}, "sites": [["Ag", "2a", 0, 0, 0], ["Ag", "2c", 0, 0, 0.5], ["Ag", "4i", 0.334, 0, 0.3264], ["Ag", "4i", 0.3346, 0, 0.8316], ["Cl", "4g", 0, 0.3258, 0], ["Cl", "4i", 0.2196, 0, 0.0396], ["Cl", "4i", 0.4369, 0, 0.6104], ["Cl", "8j", 0.1664, 0.1724, 0.6601], ["F", "4i", 0.1249, 0, 0.2484]]}}, "values": {"formation_energy_eV_per_atom": -0.659, "energy_above_hull_meV_per_atom": 44, "cohesive_energy_eV_per_atom": 2.54, "band_gap_eV": 0.28, "gap_is_direct": true, "least_direct_gap_eV": 0.28, "density_g_per_cm3": 4.16, "volume_Å3_per_atom": 23.08, "magnetic_order": "antiferromagnetic", "kind_of_order_is_decided_in_this_method": false, "net_moment_μB_per_formula_unit": 0.0, "dimensions_of_bonding": 3, "is_polar": false, "nearest_neighbours_Å": {"Ag–F": 2.14, "Ag–Cl": 2.43}, "neighbours": {"Ag1": "2 F at 2.14 and 2.15 Å (178° apart) and 4 Cl (2 at 2.43, 1 at 2.88 and 1 at 2.89 Å) [AgF₂Cl₄ octahedron, uneven bonds, angles 80 to 99°]", "Ag2": "4 Cl (1 at 2.43, 2 at 2.44 and 1 at 2.45 Å) and 1 F at 2.79 Å [AgCl₄ square]", "Ag3 and Ag5": "1 F at 2.15 to 2.18 Å and 5 Cl (3 at 2.44 to 2.48 and 2 at 2.89 to 2.91 Å) [AgFCl₅ octahedron, uneven bonds, angles 79 to 103°]", "Ag4 and Ag6": "6 Cl (4 at 2.45 to 2.47 and 2 at 2.81 to 2.85 Å) [AgCl₆ octahedron, uneven bonds, angles 85 to 94°]", "Cl1, Cl2, Cl5, Cl6, Cl7, Cl8 and Cl10": "3 Ag (2 at 2.43 to 2.48 and 1 at 2.82 to 2.91 Å, the nearest two 91 to 98° apart)", "Cl3, Cl4 and Cl9": "3 Ag (2 at 2.43 to 2.46 and 1 at 2.81 to 2.85 Å, the nearest two 89 to 96° apart)", "F1": "3 Ag (1 at 2.15, 1 at 2.18 and 1 at 2.79 Å, the nearest two 104° apart)", "F2": "2 Ag at 2.14 and 2.15 Å (109° apart)"}, "shortest_distances_of_other_pairs_Å": {"Ag–Ag": 3.41}, "lowest_mixture_of_other_formulas": [{"formula": "Ag3Cl5", "space_group": "C2/m", "share_of_atoms": 0.741, "formation_energy_eV_per_atom": -0.621, "structure_is_by_analogy": true}, {"formula": "AgF2", "space_group": "Pbca", "share_of_atoms": 0.167, "formation_energy_eV_per_atom": -1.343, "structure_is_from": "the Materials Project"}, {"formula": "Cl2", "space_group": "Cmce", "share_of_atoms": 0.093, "formation_energy_eV_per_atom": -0.207, "structure_is_from": "the Materials Project"}], "energy_above_that_mixture_meV_per_atom": 44, "lower_form_from_a_second_start": {"space_group": "C2/m", "cell": {"a": 11.719, "b": 8.372, "c": 8.705, "beta": 112.84}, "sites": [["Ag", "2a", 0, 0, 0], ["Ag", "2c", 0, 0, 0.5], ["Ag", "4i", 0.3134, 0, 0.3441], ["Ag", "4i", 0.337, 0, 0.834], ["Cl", "4g", 0, 0.2838, 0], ["Cl", "4i", 0.251, 0, 0.0423], ["Cl", "4i", 0.4393, 0, 0.6423], ["Cl", "8j", 0.1617, 0.1967, 0.6456], ["F", "4i", 0.0909, 0, 0.2549]]}}, "notes_on_the_results": {"notes": ["A second start reached a lower form with another magnetic state, so the kind of order isn't decided.", "The crystal's relaxation began in space group C2/m with 18 atoms in the primitive cell, and didn't keep that symmetry.", "Through its 4 to 6 Cl and 0 to 2 F, each Ag shares edges with 2 Ag, and corners with 6 to 8 Ag (Ag–F/Cl–Ag 122 to 135°).", "The strongest bonds, judged by their lengths, form a three-dimensional network, which would be layers without the Ag–Cl bonds of 2.88 Å or more.", "Started from a learned potential's guess instead, DFT relaxes the crystal into another form, with space group C2/m and 21.86 Å³ per atom, which is 10 meV per atom lower. That form is ferromagnetic, with moments of up to 0.18 μB within atomic spheres.", "Neighbours in that form: Ag1 has 2 F at 2.05 Å (180° apart) and 4 Cl (2 at 2.38 and 2 at 2.82 Å) [AgF₂Cl₄ octahedron, uneven bonds, angles 77 to 103°]. Ag2 has 4 Cl at 2.46 Å and 2 F at 2.73 Å [AgCl₄ square, angles 84 to 96°]. Ag3 has 1 F at 2.41 Å and 5 Cl (2 at 2.44, 2 at 2.55 and 1 at 2.85 Å) [AgFCl₅ octahedron, uneven bonds, angles 77 to 118°]. Ag4 has 6 Cl at 2.39 to 2.65 Å [AgCl₆ octahedron, uneven bonds, angles 77 to 98°]. Cl1 and Cl4 have 3 Ag at 2.38 to 2.65 Å. Cl2 and Cl3 have 3 Ag (2 at 2.39 to 2.44 and 1 at 2.82 to 2.85 Å, the nearest two 119 to 141° apart). F has 3 Ag (1 at 2.05, 1 at 2.41 and 1 at 2.73 Å, the nearest two 113° apart). The shortest Ag–Ag distance is 3.73 Å.", "The other values and the later notes are of the crystal, and not of that form.", "Another structure of this formula, one from Alexandria in space group C2/m, lies 12 meV per atom below the crystal. That structure has a formation energy of −0.671 eV per atom and 21.9 Å³ per atom, and is listed with 18 atoms in its primitive cell. On its own mesh of k-points, that structure's gap is zero in r²SCAN+rVV10."]}, "run_times": {"relaxation_and_ground_state": ["The learned potential PET-MAD, first guess at the structure, which DFT may not use (18 atoms): 15 s on 4 vCPUs (AMD EPYC).", "r²SCAN+rVV10 single point, 83 runs: from 6 s (18 atoms, 75 k-points, spin-polarised, light settings) to 12 min (72 atoms, 96 k-points, spin-polarised) on 16 vCPUs, summing to 61 min.", "r²SCAN+rVV10 relaxation, 14 runs (spin-polarised): from 7 s (18 atoms, 36 k-points, 2 steps) to 3.9 min (72 atoms, 12 k-points, 9 steps) on 16 vCPUs, summing to 16 min.", "r²SCAN+rVV10 single point with band energies, 2 runs (72 atoms, 96 k-points, spin-polarised): 7.7 min (bands at 33 k-points) and 12 min (bands at 60 k-points) on 16 vCPUs (Intel Xeon).", "Together these used 26 vCPU-hours."]}}